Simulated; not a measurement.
{"formula": "PbSe", "space_group": "Fm-3m", "property": "point defect", "of": {"defect": "F on Se's site"}, "method": {"name": "DD-RSH-CAM supercell at one k-point, with the atoms relaxed from where r²SCAN+rVV10 left them after a search in PBEsol, and corrected for its size, with r²SCAN+rVV10's changes of energy in a larger supercell of 128 atoms", "program": "VASP 6.6.1, with our DFT code for the band gap and the permittivities, and pydefect 0.10.1 for the correction", "known_error": "Seventeen donors' levels were 0.19 eV from measured ones on average, but the six deeper than 0.1 eV were 0.4 off and the worst 1.7; those tests had no larger supercell and no relaxation in the hybrid."}, "notes": ["Charges from +1 to −1 were calculated, in a supercell of 54 atoms whose images lie 13.0 Å apart. There, at one mean-value k-point, away from Γ, VASP relaxed seven defect structures with PBEsol, and then, with r²SCAN+rVV10, the best at each charge that the defect held. A relaxation stops, often at its first step in the second functional, once it is predicted to gain under 4 meV more in the first or 8 meV in the second, and that gain is counted. One that runs out of steps may have up to 50 meV left. The size correction (after Kumagai and Oba) uses a static permittivity of over 200.", "A DX centre isn't ruled out, since the search has missed that deep state of charge −1 in other such donors. Only the nearest neighbours are listed, so longer bonds may be left out.", "A shallow level's depth isn't the hybrid's own, since the model takes its mass and permittivity from the study in r²SCAN.", "The remaining notes are on the crystal's structure and ground state.", "Without spin–orbit coupling, the gap in r²SCAN+rVV10 of a compound of Pb, Bi or Po can be far wider than the real one, as it is in PbTe and Bi₂Te₃.", "With spin–orbit coupling a gap in r²SCAN+rVV10 is usually too narrow, so it needn't be nearer the real one than the gap without."], "caution": "Some of these results are doubtful; see the notes after them.", "values": {"host_band_gap_eV": 0.53, "stable_charges": [1, 0], "further_charges_may_be_stable": true, "transition_levels": [{"charges": "+1/0", "above_valence_band_eV": 0.53, "below_conduction_band_eV": 0.0, "kind": "shallow donor"}]}, "structure": {"cell": {"a": 6.14}, "sites": [["Pb", "4a", 0, 0, 0], ["Se", "4b", 0.5, 0.5, 0.5]], "relaxed_in": "r²SCAN+rVV10", "starting_structure": "a measured one from the Crystallography Open Database"}, "ground_state": {"method": "r²SCAN+rVV10", "program": "our DFT code", "energy_above_hull_meV_per_atom": 0, "magnetic_order": "none"}, "notes_on_the_results": {"notes": ["VASP then relaxed the perfect cell and two of the defect's structures in DD-RSH-CAM, on the same lattice but without dispersion forces. The perfect cell's atoms hardly moved. The valence-band top is the perfect cell's highest level, moved by r²SCAN's step from its k-point to the true top, and the gap of 0.5 eV is DD-RSH-CAM's by our DFT code. Spin–orbit coupling is left out, and may narrow that gap by up to about 1 eV. DD-RSH-CAM's share of exact exchange falls from 100% at short range to 6% at long range, which is the inverse of the crystal's electronic permittivity, and is half way between at 0.4 Å.", "With r²SCAN+rVV10, VASP also relaxed the states that are stable or nearly so in a larger supercell, of 128 atoms whose images lie 17.4 Å apart, and corrected them likewise. That changed their energies by −0.03 eV at +1. DD-RSH-CAM wasn't run in that cell, and its energies at those charges are given the same changes.", "As the Fermi level rises through the gap, the defect's charge goes from +1 to 0. (+1/0) is shallow: no deeper state of its electron was found, and a hydrogen-like model with a calculated band mass of 0.17 free-electron masses binds it by under 0.01 eV. No negative state was found to be stable in the gap.", "Counting from the valence-band top, the study from r²SCAN+rVV10's energies, in HSE06's gap of 0.7 eV, has (+1/0) shallow, under 0.01 eV from the conduction-band bottom by a hydrogen-like model.", "At a charge of +1, it has 3 Pb at 2.52 to 2.62 Å, where Se had 6 Pb at 3.07 Å, and lies 0.9 Å off the site.", "In DD-RSH-CAM some of the charge is in a band at a charge of 0, so that state is left out.", "The defect's own relaxation in DD-RSH-CAM gained 0.01 eV at +1.", "These further numbers aren't settled. A state at a charge of 0 isn't counted, since some of the charge is in a band. If it is counted, then by DD-RSH-CAM's own states, at +1 and 0, (+1/0) lies 0.27 eV inside the conduction band. The energy of so spread an electron depends on the cell. At its one k-point, the perfect crystal's lowest empty level lies 0.48 eV above the conduction-band bottom, and the electron gains up to 0.10 eV by exchange with itself.", "The remaining notes are on the crystal's structure and ground state.", "An estimate puts this formula's other structure higher. It rests on a stored DFT result in our DFT code's r²SCAN+rVV10."]}, "run_times": {"this_property": ["Our DFT code, r²SCAN DFPT permittivity and Born charges with their ground state (2 atoms, 9×9×9 k-mesh, 9×9×9 k-mesh for the density and further k-points of its own for the field's response): 11 s on 4 vCPUs (AMD EPYC).", "Our DFT code, RPA@r²SCAN dielectric matrix at one q-point with its ground state (2 atoms, 2×2×2 k-mesh, 519 empty bands, 150 eV screening cutoff): 3 s on 4 vCPUs (AMD EPYC).", "Our DFT code, DD-RSH-CAM single point (2 atoms, 6×6×6 k-mesh): 7 s on 16 vCPUs (AMD EPYC).", "Our DFT code, r²SCAN single point, 2 runs (2 atoms): 3 s (6×6×6 k-mesh) and 5 s (9×9×9 k-mesh) on 4 vCPUs.", "Our DFT code, r²SCAN single point with band energies, 3 runs (2 atoms, 7×7×7 k-mesh): from 3 s (bands at 3 k-points) to 5 s (bands at 4 k-points) on 4 vCPUs, summing to 13 s.", "Our DFT code, HSE06 single point (2 atoms, 6×6×6 k-mesh): 5 s on 16 vCPUs (AMD EPYC).", "Our DFT code, r²SCAN DFPT Γ-point phonons, permittivity and Born charges with their ground state (2 atoms, 9×9×9 k-mesh, 9×9×9 k-mesh for the density and further k-points of its own for the field's response): 30 s on 4 vCPUs (Intel Xeon).", "Our DFT code, r²SCAN DFPT Γ-point phonons with their ground state (2 atoms, 14×14×14 k-mesh): 6 s on 16 vCPUs (AMD EPYC).", "pydefect, finite-size charge corrections, 8 runs: 2 s each on 4 vCPUs, summing to 16 s.", "Its runs, timed or not, include those on the perfect crystal, and the semilocal search for the defect's structures."]}}